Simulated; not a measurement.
{"material": "amorphous Hf₀.₉P₀.₁O₂.₀₅ on SiGe₃", "family": "amorphous insulators on silicon, germanium and other cubic channels", "design": {"channel": "SiGe3", "host": "Hf", "guest": "P", "share": 0.1, "nitrogen": 0}, "what": "one periodic stack of amorphous Hf₀.₉P₀.₁O₂.₀₅ and SiGe₃(001), with two interfaces", "formula": "Hf36Ge64O98P4Si24", "method": "A stack is periodic, with two abrupt interfaces on SiGe₃(001), and has no native oxide, interlayer, hydrogen or fixed charge. The insulator has just enough extra anions to take the electrons of the faces' cut bonds. The channel is an unstrained, ordered cell of eight atoms, and not a random alloy. The insulator was melted and quenched between the faces by the learned potential PET-MAD, with every mass set to 25 u, under restraints that keep the channel whole, its back bonds free of anions, the anions apart and the film unpolarised. Then r²SCAN relaxed it for up to about eight steps at one k-point, with the channel's inner planes held, and lined up the two sides by the potentials at their atoms. The insulator's edges are medians over 6 cells of the glass alone, which PET-MAD quenched and r²SCAN relaxed. They are from PBE0 with 1/ε∞ of exact exchange, in one snapshot of PET-MAD's zero-point and 300 K vibrations. The channel's edges are HSE06's at r²SCAN's lattice, with the valence edge raised as spin–orbit coupling raises r²SCAN's. The code is our DFT code, but for the channel's lattice and spin–orbit shift and the glass's ε∞, which are VASP's.", "check_against_measurements": {"summary": "This method failed its check, against internal photoemission from one group on 12 channels and photoemission from seven groups on silicon. Between channels, a change in the insulator's conduction edge over the channel's valence edge was 0.68 eV off (root mean square), where 0.5 was allowed and predicting no change gives 0.70. A change of insulator was 0.69 eV off for electrons, against 0.64, and 0.87 for holes, against 0.92. Without silica, both were about twice as far off as predicting no change. Against internal photoemission, the conduction edges of insulators other than silica lay 0.5 eV too low on silicon, on average, and 0.5 eV too high on germanium. Barriers for holes were 0.7 eV too high on average, and Al₂O₃'s and HfO₂'s on silicon 0.9 to 2.3 eV too high. Nine of the alloy channels weren't compared, SiGe among them. The channel's gap, which the barrier for electrons subtracts, is unchecked, as are the density, the permittivity and the bonds.", "properties": {}}, "caveats": ["The potential feels no long-range field, and it sets where the ions near the interface end up, and so the interface's dipole. Melting eight pairs again in r²SCAN moved their mean barriers by up to 0.7 eV, and the standard errors leave that out.", "A stack has a gap if r²SCAN gives it over 0.3 eV at its one k-point. The others are averaged in, and the mean is unsound if they are the majority.", "By our own rule, a cell is partly crystallised if its cations' strongest Bragg peak is over half a perfect crystal's. Glassy ones have 0.15 to 0.4 of it, and some lie between.", "The hybrid's gaps of these glasses can miss those of real films by about 2 eV either way. Silica's is 9.9 eV against a measured 8.9 (Afanas'ev and Stesmans, 2000)."], "this_stack": {"electron_barrier_ev": 2.738, "hole_barrier_ev": 2.842, "r2scan_gap_at_one_k_point_ev": 1.236}, "mean_of_all_stacks": {"electron_barrier_ev": 2.547, "hole_barrier_ev": 3.034, "percent_with_a_gap": 100.0}, "partly_crystallised": false, "strongest_bragg_peak_of_the_cations": 0.219, "mean_atom_of_the_channel_faces": {"bonds_to_insulator_anions": 2.0, "bonds_to_insulator_cations": 0.0, "bonds_along_the_face": 0.0, "share_with_under_four_bonds": 0.0}, "largest_force_left_ev_angstrom": 0.077, "quench_ps": 13.8, "structure_from_learned_potential": {"lattice_angstrom": [[11.229, 0.0, 0.0], [0.0, 11.229, 0.0], [0.0, 0.0, 30.452]], "sites_fractional": [["Ge", 0.0304, 0.012, 0.4615], ["Ge", 0.2302, 0.2382, 0.4582], ["Ge", 0.0023, 0.515, 0.458], ["Ge", 0.2072, 0.7355, 0.4674], ["Ge", 0.5221, 0.0129, 0.4481], ["Ge", 0.735, 0.2305, 0.4582], ["Ge", 0.5226, 0.5345, 0.4595], ["Ge", 0.7205, 0.7713, 0.4622], ["Ge", 0.3695, 0.1286, 0.4123], ["Ge", 0.3605, 0.6312, 0.4188], ["Ge", 0.8789, 0.1176, 0.415], ["Ge", 0.8611, 0.6377, 0.4179], ["Si", 0.124, 0.3809, 0.4134], ["Si", 0.1274, 0.8747, 0.413], ["Si", 0.6276, 0.3818, 0.4163], ["Si", 0.6248, 0.8762, 0.404], ["Si", 0.2508, 0.9968, 0.3685], ["Si", 0.2502, 0.5, 0.3699], ["Si", 0.7554, 0.0006, 0.3668], ["Si", 0.7499, 0.5023, 0.3707], ["Ge", 0.9999, 0.2517, 0.3697], ["Ge", 0.9971, 0.7518, 0.3701], ["Ge", 0.5016, 0.2564, 0.3698], ["Ge", 0.4914, 0.746, 0.3681], ["Ge", 0.1264, 0.1236, 0.3227], ["Ge", 0.3736, 0.3764, 0.3227], ["Ge", 0.1264, 0.6236, 0.3227], ["Ge", 0.3736, 0.8764, 0.3227], ["Ge", 0.6264, 0.1236, 0.3227], ["Ge", 0.8736, 0.3764, 0.3227], ["Ge", 0.6264, 0.6236, 0.3227], ["Ge", 0.8736, 0.8764, 0.3227], ["Ge", 0.0014, 0.9986, 0.2755], ["Ge", 0.2486, 0.2514, 0.2755], ["Ge", 0.0014, 0.4986, 0.2755], ["Ge", 0.2486, 0.7514, 0.2755], ["Ge", 0.5014, 0.9986, 0.2755], ["Ge", 0.7486, 0.2514, 0.2755], ["Ge", 0.5014, 0.4986, 0.2755], ["Ge", 0.7486, 0.7514, 0.2755], ["Ge", 0.3736, 0.1236, 0.2294], ["Ge", 0.3736, 0.6236, 0.2294], ["Ge", 0.8736, 0.1236, 0.2294], ["Ge", 0.8736, 0.6236, 0.2294], ["Si", 0.1264, 0.3764, 0.2294], ["Si", 0.1264, 0.8764, 0.2294], ["Si", 0.6264, 0.3764, 0.2294], ["Si", 0.6264, 0.8764, 0.2294], ["Si", 0.2486, 0.9986, 0.1844], ["Si", 0.2486, 0.4986, 0.1844], ["Si", 0.7486, 0.9986, 0.1844], ["Si", 0.7486, 0.4986, 0.1844], ["Ge", 0.0014, 0.2514, 0.1844], ["Ge", 0.0014, 0.7514, 0.1844], ["Ge", 0.5014, 0.2514, 0.1844], ["Ge", 0.5014, 0.7514, 0.1844], ["Ge", 0.1264, 0.1236, 0.1383], ["Ge", 0.3736, 0.3764, 0.1383], ["Ge", 0.1264, 0.6236, 0.1383], ["Ge", 0.3736, 0.8764, 0.1383], ["Ge", 0.6264, 0.1236, 0.1383], ["Ge", 0.8736, 0.3764, 0.1383], ["Ge", 0.6264, 0.6236, 0.1383], ["Ge", 0.8736, 0.8764, 0.1383], ["Ge", 0.9967, 0.999, 0.0888], ["Ge", 0.2539, 0.2421, 0.0933], ["Ge", 0.0019, 0.4987, 0.0897], ["Ge", 0.2522, 0.7489, 0.0873], ["Ge", 0.5039, 0.0012, 0.0889], ["Ge", 0.7528, 0.2447, 0.0877], ["Ge", 0.5013, 0.5059, 0.0895], ["Ge", 0.7449, 0.7564, 0.0923], ["Ge", 0.3641, 0.1134, 0.0431], ["Ge", 0.3866, 0.6311, 0.0364], ["Ge", 0.8793, 0.1185, 0.0345], ["Ge", 0.8517, 0.6165, 0.0479], ["Si", 0.1409, 0.3695, 0.0487], ["Si", 0.115, 0.8699, 0.0432], ["Si", 0.6274, 0.3782, 0.0464], ["Si", 0.6461, 0.8933, 0.0438], ["Si", 0.2219, 0.9974, 0.9964], ["Si", 0.2679, 0.4752, 0.0002], ["Si", 0.7776, 0.9734, 0.9854], ["Si", 0.7672, 0.4678, 0.9984], ["Ge", 0.0447, 0.2333, 0.9962], ["Ge", 0.964, 0.7475, 0.9999], ["Ge", 0.4787, 0.2729, 0.0051], ["Ge", 0.5479, 0.7681, 0.9917], ["O", 0.001, 0.8061, 0.697], ["P", 0.4054, 0.5988, 0.6412], ["O", 0.9538, 0.7805, 0.8724], ["O", 0.2201, 0.1257, 0.6554], ["O", 0.1983, 0.7986, 0.8769], ["O", 0.716, 0.0135, 0.9393], ["O", 0.3147, 0.5473, 0.8539], ["O", 0.6627, 0.7244, 0.9559], ["Hf", 0.1194, 0.7795, 0.7495], ["O", 0.4786, 0.8792, 0.9531], ["O", 0.1658, 0.6238, 0.7153], ["Hf", 0.176, 0.4347, 0.8446], ["O", 0.3489, 0.3108, 0.6042], ["O", 0.7486, 0.21, 0.8661], ["O", 0.8595, 0.1302, 0.5743], ["Hf", 0.701, 0.2403, 0.7963], ["O", 0.733, 0.2905, 0.736], ["Hf", 0.2291, 0.0433, 0.7833], ["O", 0.024, 0.5717, 0.6392], ["O", 0.4245, 0.7836, 0.8619], ["O", 0.5452, 0.3534, 0.9061], ["O", 0.1954, 0.4064, 0.7769], ["O", 0.4519, 0.1257, 0.6626], ["O", 0.074, 0.0746, 0.5801], ["O", 0.3513, 0.111, 0.9257], ["Hf", 0.5431, 0.5362, 0.8065], ["O", 0.9921, 0.4555, 0.8097], ["O", 0.2119, 0.5134, 0.5525], ["O", 0.5538, 0.553, 0.8694], ["Hf", 0.5919, 0.5835, 0.5557], ["O", 0.0826, 0.1412, 0.7646], ["Hf", 0.0331, 0.3203, 0.7702], ["O", 0.5432, 0.7613, 0.5646], ["O", 0.7346, 0.0546, 0.7957], ["O", 0.6747, 0.4093, 0.8187], ["O", 0.1248, 0.1333, 0.4766], ["O", 0.1248, 0.6674, 0.8043], ["O", 0.2972, 0.9992, 0.5533], ["O", 0.5677, 0.1839, 0.9713], ["O", 0.0437, 0.9215, 0.7911], ["O", 0.9475, 0.6516, 0.9518], ["O", 0.2761, 0.3439, 0.8903], ["O", 0.8692, 0.5626, 0.5735], ["O", 0.1611, 0.509, 0.9668], ["O", 0.2287, 0.8346, 0.6993], ["O", 0.4047, 0.5035, 0.6775], ["O", 0.2478, 0.7998, 0.5164], ["O", 0.3037, 0.3006, 0.5024], ["O", 0.0708, 0.5359, 0.8823], ["Hf", 0.934, 0.2126, 0.8764], ["Hf", 0.7955, 0.7351, 0.9121], ["O", 0.8072, 0.5903, 0.8732], ["O", 0.88, 0.3742, 0.8991], ["Hf", 0.4508, 0.9281, 0.5537], ["O", 0.4692, 0.4972, 0.5131], ["O", 0.8431, 0.3985, 0.6401], ["Hf", 0.8294, 0.5853, 0.64], ["O", 0.8878, 0.6699, 0.7777], ["O", 0.7664, 0.8074, 0.7348], ["Hf", 0.0402, 0.3878, 0.6486], ["Hf", 0.9994, 0.4743, 0.9393], ["O", 0.8049, 0.7661, 0.6416], ["O", 0.6981, 0.9324, 0.5873], ["Hf", 0.9181, 0.0538, 0.7795], ["O", 0.3203, 0.1982, 0.7987], ["Hf", 0.2843, 0.5026, 0.7305], ["Hf", 0.7188, 0.0117, 0.861], ["O", 0.4851, 0.7006, 0.6556], ["O", 0.3828, 0.3119, 0.7295], ["O", 0.5332, 0.1968, 0.7764], ["O", 0.8957, 0.2284, 0.8013], ["Hf", 0.6989, 0.4229, 0.888], ["Hf", 0.5914, 0.0658, 0.6307], ["O", 0.975, 0.2013, 0.6397], ["Hf", 0.9612, 0.6206, 0.836], ["O", 0.1968, 0.8908, 0.6231], ["O", 0.6287, 0.6452, 0.4859], ["Hf", 0.8484, 0.3753, 0.5574], ["O", 0.9078, 0.029, 0.8483], ["O", 0.5525, 0.0528, 0.8709], ["Hf", 0.5137, 0.0537, 0.9323], ["Hf", 0.3415, 0.7887, 0.9188], ["O", 0.7539, 0.8864, 0.4997], ["Hf", 0.0485, 0.5728, 0.5611], ["O", 0.2597, 0.8568, 0.7847], ["O", 0.3757, 0.3917, 0.9756], ["O", 0.6656, 0.6117, 0.6147], ["O", 0.2792, 0.6425, 0.6323], ["O", 0.6865, 0.4356, 0.5498], ["O", 0.4812, 0.9158, 0.4895], ["Hf", 0.729, 0.0359, 0.5372], ["O", 0.0597, 0.2882, 0.9395], ["O", 0.2401, 0.9027, 0.9576], ["Hf", 0.2008, 0.1721, 0.903], ["O", 0.2048, 0.043, 0.8519], ["O", 0.4623, 0.9215, 0.6231], ["O", 0.9262, 0.9849, 0.6318], ["Hf", 0.3275, 0.2565, 0.6641], ["O", 0.6653, 0.9381, 0.6694], ["O", 0.7124, 0.4917, 0.9508], ["O", 0.0912, 0.2666, 0.8501], ["O", 0.8661, 0.0691, 0.7152], ["O", 0.9497, 0.4499, 0.5069], ["O", 0.9698, 0.3425, 0.7106], ["Hf", 0.6233, 0.7947, 0.6256], ["Hf", 0.3123, 0.9794, 0.6674], ["P", 0.7769, 0.6761, 0.748], ["O", 0.0144, 0.9333, 0.5102], ["O", 0.388, 0.6079, 0.7734], ["O", 0.4463, 0.5389, 0.5965], ["O", 0.703, 0.1944, 0.6418], ["O", 0.638, 0.105, 0.4742], ["O", 0.4398, 0.3861, 0.8013], ["Hf", 0.3422, 0.4072, 0.5517], ["O", 0.0752, 0.7407, 0.5825], ["Hf", 0.1455, 0.9104, 0.5587], ["O", 0.3192, 0.0374, 0.7296], ["P", 0.4187, 0.2686, 0.7763], ["O", 0.1598, 0.1213, 0.9785], ["Hf", 0.1342, 0.7391, 0.6509], ["P", 0.9631, 0.0963, 0.6065], ["Hf", 0.3003, 0.7183, 0.8242], ["O", 0.8695, 0.8626, 0.9703], ["O", 0.3777, 0.6256, 0.9375], ["O", 0.0392, 0.0751, 0.9068], ["Hf", 0.064, 0.9266, 0.8663], ["Hf", 0.8437, 0.9013, 0.6832], ["O", 0.7913, 0.2397, 0.5117], ["O", 0.7201, 0.8409, 0.8702], ["O", 0.1975, 0.3869, 0.6801], ["O", 0.0889, 0.6303, 0.4867], ["Hf", 0.4114, 0.4672, 0.9063], ["O", 0.6641, 0.6352, 0.7727], ["O", 0.7955, 0.5956, 0.7077], ["O", 0.8993, 0.408, 0.9916], ["O", 0.5593, 0.0794, 0.5601], ["Hf", 0.8204, 0.2427, 0.6848], ["O", 0.0263, 0.3876, 0.5834]]}, "structure_after_r2scan": {"lattice_angstrom": [[11.229, 0.0, 0.0], [0.0, 11.229, 0.0], [0.0, 0.0, 30.452]], "sites_fractional": [["Ge", 0.0319, 0.0115, 0.4599], ["Ge", 0.2249, 0.2369, 0.4595], ["Ge", 0.0178, 0.531, 0.4578], ["Ge", 0.2263, 0.7449, 0.4686], ["Ge", 0.5278, 0.0186, 0.4527], ["Ge", 0.7415, 0.232, 0.4543], ["Ge", 0.5203, 0.5268, 0.4611], ["Ge", 0.7205, 0.7579, 0.4627], ["Ge", 0.3695, 0.128, 0.4156], ["Ge", 0.3673, 0.631, 0.4194], ["Ge", 0.8787, 0.1123, 0.4138], ["Ge", 0.8666, 0.6379, 0.4176], ["Si", 0.1252, 0.3823, 0.4147], ["Si", 0.1355, 0.8775, 0.4136], ["Si", 0.6273, 0.3808, 0.4159], ["Si", 0.6242, 0.8767, 0.4076], ["Si", 0.2544, 0.9986, 0.3682], ["Si", 0.2514, 0.5008, 0.37], ["Si", 0.753, 0.9974, 0.3666], ["Si", 0.7514, 0.5031, 0.3703], ["Ge", 0.0006, 0.2521, 0.3697], ["Ge", 0.0016, 0.7551, 0.3699], ["Ge", 0.5005, 0.2547, 0.3701], ["Ge", 0.494, 0.7485, 0.3683], ["Ge", 0.1264, 0.1236, 0.3227], ["Ge", 0.3736, 0.3764, 0.3227], ["Ge", 0.1264, 0.6236, 0.3227], ["Ge", 0.3736, 0.8764, 0.3227], ["Ge", 0.6264, 0.1236, 0.3227], ["Ge", 0.8736, 0.3764, 0.3227], ["Ge", 0.6264, 0.6236, 0.3227], ["Ge", 0.8736, 0.8764, 0.3227], ["Ge", 0.0014, 0.9986, 0.2755], ["Ge", 0.2486, 0.2514, 0.2755], ["Ge", 0.0014, 0.4986, 0.2755], ["Ge", 0.2486, 0.7514, 0.2755], ["Ge", 0.5014, 0.9986, 0.2755], ["Ge", 0.7486, 0.2514, 0.2755], ["Ge", 0.5014, 0.4986, 0.2755], ["Ge", 0.7486, 0.7514, 0.2755], ["Ge", 0.3736, 0.1236, 0.2294], ["Ge", 0.3736, 0.6236, 0.2294], ["Ge", 0.8736, 0.1236, 0.2294], ["Ge", 0.8736, 0.6236, 0.2294], ["Si", 0.1264, 0.3764, 0.2294], ["Si", 0.1264, 0.8764, 0.2294], ["Si", 0.6264, 0.3764, 0.2294], ["Si", 0.6264, 0.8764, 0.2294], ["Si", 0.2486, 0.9986, 0.1844], ["Si", 0.2486, 0.4986, 0.1844], ["Si", 0.7486, 0.9986, 0.1844], ["Si", 0.7486, 0.4986, 0.1844], ["Ge", 0.0014, 0.2514, 0.1844], ["Ge", 0.0014, 0.7514, 0.1844], ["Ge", 0.5014, 0.2514, 0.1844], ["Ge", 0.5014, 0.7514, 0.1844], ["Ge", 0.1264, 0.1236, 0.1383], ["Ge", 0.3736, 0.3764, 0.1383], ["Ge", 0.1264, 0.6236, 0.1383], ["Ge", 0.3736, 0.8764, 0.1383], ["Ge", 0.6264, 0.1236, 0.1383], ["Ge", 0.8736, 0.3764, 0.1383], ["Ge", 0.6264, 0.6236, 0.1383], ["Ge", 0.8736, 0.8764, 0.1383], ["Ge", 0.9938, 0.9996, 0.0893], ["Ge", 0.253, 0.2417, 0.0941], ["Ge", 0.001, 0.4982, 0.0913], ["Ge", 0.2507, 0.7487, 0.0887], ["Ge", 0.5015, 0.0032, 0.0903], ["Ge", 0.7503, 0.2464, 0.0874], ["Ge", 0.4998, 0.5063, 0.0899], ["Ge", 0.7437, 0.7569, 0.0933], ["Ge", 0.3606, 0.1113, 0.0435], ["Ge", 0.3795, 0.6295, 0.0376], ["Ge", 0.8737, 0.1181, 0.0345], ["Ge", 0.8524, 0.6162, 0.05], ["Si", 0.1375, 0.3694, 0.0509], ["Si", 0.1128, 0.8674, 0.0455], ["Si", 0.6231, 0.3798, 0.0453], ["Si", 0.6388, 0.8918, 0.0456], ["Si", 0.2163, 0.9928, 0.9983], ["Si", 0.2614, 0.4742, 0.0022], ["Si", 0.7698, 0.9683, 0.9882], ["Si", 0.7676, 0.4731, 0.9999], ["Ge", 0.0422, 0.2315, 0.0005], ["Ge", 0.9602, 0.7474, 0.0025], ["Ge", 0.4737, 0.2701, 0.006], ["Ge", 0.5356, 0.7672, 0.996], ["O", 0.9849, 0.8024, 0.6989], ["P", 0.3883, 0.587, 0.6436], ["O", 0.9414, 0.7662, 0.877], ["O", 0.1986, 0.1265, 0.6589], ["O", 0.1855, 0.7864, 0.8797], ["O", 0.7074, 0.0072, 0.9421], ["O", 0.2997, 0.5406, 0.857], ["O", 0.6525, 0.719, 0.9627], ["Hf", 0.1025, 0.7698, 0.7517], ["O", 0.4649, 0.8727, 0.9565], ["O", 0.1478, 0.6158, 0.7183], ["Hf", 0.166, 0.4246, 0.8465], ["O", 0.3385, 0.302, 0.6058], ["O", 0.7339, 0.2011, 0.8697], ["O", 0.823, 0.1077, 0.5685], ["Hf", 0.6847, 0.2234, 0.7999], ["O", 0.7234, 0.2805, 0.7414], ["Hf", 0.2157, 0.0323, 0.7876], ["O", 0.0114, 0.5658, 0.6401], ["O", 0.4114, 0.7767, 0.8642], ["O", 0.546, 0.3619, 0.917], ["O", 0.1808, 0.3952, 0.7788], ["O", 0.4303, 0.1166, 0.6655], ["O", 0.0397, 0.0632, 0.5792], ["O", 0.342, 0.1096, 0.9292], ["Hf", 0.5339, 0.5239, 0.8072], ["O", 0.9771, 0.4443, 0.8115], ["O", 0.1964, 0.499, 0.5585], ["O", 0.5394, 0.5443, 0.8694], ["Hf", 0.5791, 0.5759, 0.5579], ["O", 0.0674, 0.1253, 0.7707], ["Hf", 0.0199, 0.305, 0.7737], ["O", 0.5182, 0.7463, 0.5685], ["O", 0.7205, 0.0401, 0.8004], ["O", 0.6612, 0.3941, 0.8221], ["O", 0.115, 0.1372, 0.4785], ["O", 0.1142, 0.6561, 0.8069], ["O", 0.2792, 0.0042, 0.5583], ["O", 0.5616, 0.1756, 0.9736], ["O", 0.028, 0.9068, 0.7966], ["O", 0.9445, 0.6479, 0.9554], ["O", 0.268, 0.3358, 0.8925], ["O", 0.8554, 0.5641, 0.5763], ["O", 0.1541, 0.5091, 0.9693], ["O", 0.2131, 0.8261, 0.7015], ["O", 0.3858, 0.4888, 0.679], ["O", 0.2709, 0.8066, 0.5193], ["O", 0.2964, 0.2943, 0.5051], ["O", 0.0581, 0.5229, 0.8844], ["Hf", 0.9201, 0.2007, 0.8772], ["Hf", 0.7835, 0.7093, 0.9171], ["O", 0.7959, 0.5759, 0.8724], ["O", 0.872, 0.3589, 0.9035], ["Hf", 0.4237, 0.9127, 0.5572], ["O", 0.4577, 0.493, 0.5142], ["O", 0.8319, 0.3997, 0.6539], ["Hf", 0.8143, 0.5793, 0.6426], ["O", 0.8824, 0.6676, 0.7794], ["O", 0.7548, 0.8052, 0.7399], ["Hf", 0.0187, 0.377, 0.6501], ["Hf", 0.9928, 0.4669, 0.9423], ["O", 0.7852, 0.7574, 0.6458], ["O", 0.67, 0.9111, 0.5896], ["Hf", 0.9027, 0.038, 0.783], ["O", 0.3062, 0.188, 0.8025], ["Hf", 0.2651, 0.493, 0.7319], ["Hf", 0.7071, 0.994, 0.8662], ["O", 0.4683, 0.6855, 0.6606], ["O", 0.3663, 0.3026, 0.7327], ["O", 0.5174, 0.1858, 0.7786], ["O", 0.8823, 0.2135, 0.8056], ["Hf", 0.6961, 0.4118, 0.8894], ["Hf", 0.5702, 0.0565, 0.6333], ["O", 0.9369, 0.1948, 0.6346], ["Hf", 0.9511, 0.6105, 0.8377], ["O", 0.1739, 0.8919, 0.6264], ["O", 0.626, 0.6355, 0.4879], ["Hf", 0.8425, 0.3898, 0.5493], ["O", 0.8931, 0.0147, 0.8526], ["O", 0.5417, 0.0409, 0.8746], ["Hf", 0.5016, 0.0463, 0.9357], ["Hf", 0.3295, 0.7801, 0.9207], ["O", 0.7581, 0.8619, 0.5033], ["Hf", 0.0391, 0.572, 0.5652], ["O", 0.2446, 0.8464, 0.7868], ["O", 0.3657, 0.387, 0.9783], ["O", 0.6498, 0.6014, 0.6176], ["O", 0.2637, 0.636, 0.6351], ["O", 0.6728, 0.4261, 0.5527], ["O", 0.5201, 0.9302, 0.5007], ["Hf", 0.6926, 0.0033, 0.5375], ["O", 0.0598, 0.2879, 0.9448], ["O", 0.2305, 0.901, 0.9583], ["Hf", 0.1888, 0.1658, 0.906], ["O", 0.1916, 0.0307, 0.8566], ["O", 0.439, 0.9097, 0.6259], ["O", 0.8904, 0.9795, 0.6314], ["Hf", 0.3113, 0.2533, 0.666], ["O", 0.6442, 0.9266, 0.6725], ["O", 0.7344, 0.5087, 0.9498], ["O", 0.0799, 0.2579, 0.8533], ["O", 0.8518, 0.0588, 0.7191], ["O", 0.9553, 0.4889, 0.509], ["O", 0.9666, 0.3108, 0.7129], ["Hf", 0.6017, 0.7819, 0.6297], ["Hf", 0.2907, 0.9776, 0.6699], ["P", 0.7677, 0.6728, 0.7513], ["O", 0.0231, 0.9212, 0.5064], ["O", 0.3752, 0.5945, 0.7757], ["O", 0.4315, 0.5294, 0.5991], ["O", 0.6814, 0.1831, 0.6477], ["O", 0.6435, 0.116, 0.4782], ["O", 0.4264, 0.374, 0.8053], ["Hf", 0.3323, 0.4006, 0.5541], ["O", 0.0675, 0.7409, 0.5831], ["Hf", 0.1311, 0.9118, 0.5603], ["O", 0.2974, 0.0309, 0.7324], ["P", 0.4034, 0.2588, 0.7792], ["O", 0.1506, 0.1157, 0.9819], ["Hf", 0.1187, 0.7362, 0.653], ["P", 0.9245, 0.0864, 0.6032], ["Hf", 0.2893, 0.7085, 0.8257], ["O", 0.8623, 0.8582, 0.9745], ["O", 0.3689, 0.6174, 0.9403], ["O", 0.0248, 0.0707, 0.9102], ["Hf", 0.0493, 0.9142, 0.8702], ["Hf", 0.8233, 0.8955, 0.6854], ["O", 0.8237, 0.2817, 0.4987], ["O", 0.7091, 0.8252, 0.8779], ["O", 0.1787, 0.3822, 0.6815], ["O", 0.1111, 0.64, 0.4857], ["Hf", 0.4019, 0.4626, 0.9086], ["O", 0.6588, 0.6288, 0.7777], ["O", 0.7833, 0.5934, 0.7111], ["O", 0.8952, 0.4033, 0.9961], ["O", 0.536, 0.0702, 0.5668], ["Hf", 0.8036, 0.2331, 0.6885], ["O", 0.9999, 0.3806, 0.5848]]}, "definitions": "The barrier for holes is the channel's valence edge less the insulator's, and that for electrons is the insulator's conduction edge less the channel's. By our own rule, the glass's valence edge passes over one filled level for every 20 anions, which in oxides usually puts it 0.2 to 0.7 eV under the highest, and with nitrogen can put it further. Its conduction edge passes over up to as many empty levels that are spread over fewer than ten atoms.", "run_times": ["r²SCAN and HSE06 on the channel's crystal in our DFT code (8 atoms): 227 s on 16 vCPUs (AMD EPYC).", "melt, quench and vibrations of the glass with PET-MAD, 6 runs (110 atoms): 2,249 to 2,726 s each on 4 vCPUs (AMD EPYC).", "r²SCAN relaxation of the glass in our DFT code, 6 runs (110 atoms): 255 to 842 s each on 16 vCPUs (AMD EPYC).", "levels of the glass in our DFT code, once with HSE06 and twice with dielectric-dependent PBE0, 6 runs (110 atoms): 584 to 987 s each on 16 vCPUs (AMD EPYC, Intel Xeon).", "melt and quench of the insulator on the channel with PET-MAD, 10 runs (226 atoms): 733 to 3,907 s each on 16 vCPUs (AMD EPYC, Intel Xeon).", "r²SCAN relaxation of the stack in our DFT code, 10 runs (226 atoms): 285 to 1,036 s each on 16 vCPUs (AMD EPYC, Intel Xeon)."]}